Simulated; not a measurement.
{"formula": "WO2F2", "space_group": "Cmcm", "property": "Seebeck coefficient against doping and temperature", "of": {"carriers": "holes"}, "method": {"name": "Boltzmann equation at a constant relaxation time, on r²SCAN's bands with spin–orbit coupling and without rVV10", "program": "The DFT code and BoltzTraP2 26.3.1", "known_error": "In our only tests with gaps over 1 eV in r²SCAN, on three oxides and TiCoSb, whose gaps reach 2.2 eV, it fell short of all 14 measured coefficients, typically by a third. Our checks add no k-points between the lines that a note describes, so a value can occasionally be off by several times what they show, above all where many bands cross near an edge, as in a supercell."}, "notes": ["Each mass is that of one parabolic band with as many holes and the same conductivity or Seebeck coefficient.", "While one sign of carrier conducts, the coefficient depends on how the relaxation time changes with energy, and not on its length. The second set of values has scattering in proportion to the density of states, which in doped crystals missed measurements by more, nearly always falling short, and sometimes had the wrong sign.", "The highest power factor is sought among the dopings of 10¹⁷ to 10²¹ per cm³ that give the coefficient the carriers' own sign, and leave the Fermi level within 0.5 eV of the gap.", "Doping only moves the Fermi level in the static crystal's bands, which is crude at 10²¹ per cm³. Phonon drag and polarons are left out, and whether the crystal can be so doped or so heated isn't calculated.", "The remaining notes are on the crystal's structure and ground state.", "In a wide-gap oxide of Ti, V, Nb, Ta, Mo or W, the gap in r²SCAN+rVV10 is typically 0 to 15% below the measured edge of absorption, by our tests.", "With spin–orbit coupling a gap in r²SCAN+rVV10 is usually too narrow, so it needn't be nearer the real one than the gap without."], "caution": "Some of these results are doubtful; see the notes after them.", "structure": {"cell": {"a": 5.44, "b": 5.481, "c": 8.343}, "sites": [["W", "4c", 0, 0.1834, 0.25], ["O", "8g", 0.2485, 0.9797, 0.25], ["F", "8f", 0, 0.2532, 0.0323]], "relaxed_in": "r²SCAN+rVV10", "starting_structure": "a calculated one from the Materials Project"}, "values": {"net_doping_per_cm3": [1e+18, 1e+19, 1e+20, 1e+21], "seebeck_coefficient_microvolt_per_K": {"300 K": [661, 463, 265, 78], "600 K": [721, 523, 324, 129], "900 K": [756, 558, 359, 162]}, "seebeck_coefficient_with_scattering_by_density_of_states_microvolt_per_K": {"300 K": [660, 462, 264, 76], "600 K": [718, 520, 322, 126], "900 K": [752, 553, 355, 157]}, "seebeck_coefficient_by_axis_microvolt_per_K": {"a": {"300 K": [661, 463, 265, 78], "600 K": [721, 522, 324, 129], "900 K": [756, 557, 359, 162]}, "b": {"300 K": [661, 463, 265, 78], "600 K": [721, 523, 324, 129], "900 K": [756, 558, 359, 163]}, "c": {"300 K": [null, null, null, 139], "600 K": [814, 616, 417, 215], "900 K": [900, 701, 503, 306]}}, "conductivity_over_relaxation_time_1e18_per_ohm_m_s": {"300 K": [0.017, 0.17, 1.7, 16], "600 K": [0.016, 0.16, 1.6, 16], "900 K": [0.016, 0.16, 1.6, 16]}, "conductivity_over_relaxation_time_by_axis_1e18_per_ohm_m_s": {"a": {"300 K": [0.026, 0.26, 2.6, 26], "600 K": [0.026, 0.26, 2.6, 26], "900 K": [0.026, 0.26, 2.6, 25]}, "b": {"300 K": [0.023, 0.23, 2.3, 23], "600 K": [0.023, 0.23, 2.3, 23], "900 K": [0.023, 0.23, 2.3, 22]}, "c": {"300 K": [null, null, null, 0.0014], "600 K": [1.4e-06, 1.4e-05, 0.00015, 0.0021], "900 K": [2.3e-06, 2.4e-05, 0.00024, 0.0032]}}, "fermi_level_below_the_valence_band_top_eV": {"300 K": [-0.15, -0.09, -0.02, 0.09], "600 K": [-0.33, -0.21, -0.09, 0.08], "900 K": [-0.53, -0.35, -0.17, 0.06]}, "conductivity_mass_in_electron_masses": {"300 K": [1.7, 1.7, 1.7, 1.7], "600 K": [1.7, 1.7, 1.7, 1.7], "900 K": [1.7, 1.7, 1.7, 1.8]}, "seebeck_mass_in_electron_masses": {"300 K": [3.7, 3.7, 3.6, 2.7], "600 K": [2.9, 2.9, 2.9, 2.5], "900 K": [2.5, 2.5, 2.5, 2.3]}, "highest_power_factor_over_relaxation_time_1e10_W_per_m_K2_s": {"300 K": 15, "600 K": 29, "900 K": 42}, "doping_at_that_power_factor_per_cm3": {"300 K": 3e+20, "600 K": 6e+20, "900 K": 9e+20}, "seebeck_coefficient_at_that_power_factor_microvolt_per_K": {"300 K": 167, "600 K": 167, "900 K": 169}, "gap_of_these_bands_eV": 3.03}, "ground_state": {"method": "r²SCAN+rVV10", "program": "dft", "energy_above_hull_meV_per_atom": 0, "magnetic_order": "none"}, "notes_on_the_results": {"notes": ["The bands have a gap of 3.03 eV, against a gap of 3.25 eV without spin–orbit coupling.", "Within 0.3 eV of their top, the valence bands have maxima at the zone-boundary point k = (0, 1, 0) (one valley) and at the zone-boundary point k = (0, 1, 0.5) (one valley). Here k is in the reciprocal axes of the conventional cell. Valleys with a barrier of under 15 meV between them count as one. Where two bands cross, the interpolation can make the crossing look like a valley.", "The sums count the calculated bands' states within 1.2 eV of the band edges, with BoltzTraP2's limit on the Fermi function's argument (fd._FD_XMAX) set to 60. For the second set, our script finds the mean squared velocity at each energy in bins of 0.005 meV, on up to eight randomly shifted k-meshes.", "BoltzTraP2 interpolated the bands from 509 k-points that symmetry leaves distinct, and misses further points near the edges by about 1 meV. The crystal's lattice planes lie up to 8.3 Å apart, so each k-point near a band edge was put on a line of 12 across the zone, at right angles to those planes. As a check, the sums were repeated with lines of half as many, and with a Fourier series that is smoother from one line to the next, each time with other random shifts. That changes the given tables of Seebeck coefficients and conductivities by 4% or less, with a coefficient's size taken as at least 86 μV/K and at most 500. Any that it changes by over 5%, or doesn't give, is null, as is an axis's coefficient wherever its conductivity is. So is any mass or power factor that rests on one, or itself changes by over 10%, or whose best doping isn't settled.", "The values without an axis are for grains of all orientations side by side. It can conduct under 5% as well along c as it does at best, so the coefficient there is of little use."]}, "run_times": {"this_property": ["r²SCAN single point, 2 runs (10 atoms): 6 s (72 k-points) and 8 s (300 k-points) on 4 vCPUs (AMD EPYC).", "r²SCAN single point with band energies, 2 runs (10 atoms, 72 k-points): 5 s (bands at 18 k-points) and 9 s (bands at 103 k-points) on 4 vCPUs (AMD EPYC).", "r²SCAN+SOC single point with band energies, 3 runs (10 atoms, 72 k-points): from 11 s (bands at 62 k-points) to 16 s (bands at 140 k-points) on 16 vCPUs (AMD EPYC), summing to 40 s.", "r²SCAN+SOC single point with band energies (10 atoms, 72 k-points, bands at 231 k-points): 4.2 min on 4 vCPUs (Intel Xeon).", "BoltzTraP2, band interpolation and Boltzmann transport, 3 runs (10 atoms, 10 bands): from 14 s (332 irreducible k-points) to 20 s (509 irreducible k-points) on 4 vCPUs (AMD EPYC), summing to 52 s.", "BoltzTraP2, band interpolation and search for valleys (10 atoms, 10 bands, 284 irreducible k-points): 3 s on 4 vCPUs (Intel Xeon).", "Together these used 33 vCPU-minutes."]}}